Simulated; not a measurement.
{"formula": "Cu2GaSe2S", "space_group": "Cc", "property": "Bader charges", "method": {"name": "r²SCAN, with Bader's analysis of the density", "program": "our DFT code", "known_error": "In our tests on over 100 crystals, our DFT code's and VASP's mean charges of an element differed by 0.01 e in the median, and by about 0.3 e at most, in perchlorates, where our DFT code's match a calculation with all the electrons."}, "notes": ["A Bader charge is not an oxidation state: in a salt it's usually smaller, and in an alloy it also counts how the atoms share the space.", "Our own script averages the atoms' charges, and gives any maximum of the density on a bond between two like atoms of a non-metal or metalloid to those atoms.", "Electrons between the atoms, as in an electride, count as an atom's unless the density has a maximum there."], "values": {"mean_charges_e": {"Cu": 0.5, "Ga": 1.16, "Se": -0.64, "S": -0.88}, "mean_basin_volumes_Å3": {"Cu": 14.2, "Ga": 13.8, "Se": 27.1, "S": 24.6}}, "structure": {"cell": {"a": 6.688, "b": 11.626, "c": 6.607, "beta": 109.55}, "sites": [["Cu", "4a", 0, 0.0838, 0], ["Cu", "4a", 0.0161, 0.2591, 0.4996], ["Ga", "4a", 0.0078, 0.4185, 0.0014], ["Se", "4a", 0.1273, 0.0846, 0.38], ["Se", "4a", 0.1378, 0.2485, 0.8799], ["S", "4a", 0.1364, 0.4192, 0.3771]], "relaxed_in": "r²SCAN", "starting_structure": "a calculated one from the Open Quantum Materials Database"}, "ground_state": {"method": "r²SCAN", "program": "our DFT code", "energy_above_hull_meV_per_atom": 7, "magnetic_order": "none"}, "notes_on_the_results": {"notes": ["The remaining notes are on the crystal's structure and ground state.", "Another structure of this formula, one from OQMD in space group Cc too but with its atoms arranged differently, lies 7 meV per atom below the crystal."]}, "run_times": {"this_property": ["Our DFT code, r²SCAN single point with Bader charges (12 atoms, 420 k-points): 33 s on 16 vCPUs (AMD EPYC)."]}}